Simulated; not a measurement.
{"formula": "Ca2CrTaO6", "space_group": "P2_1/c", "property": "surface energy and band edges", "of": {"face": "(1 0 -1)", "termination": "2 O, with O at 0.66 Å beneath it as cut"}, "method": {"name": "r²SCAN+U (U = 1 eV on Cr) on a slab, with HSE06 for the band edges that are marked so", "program": "dft", "known_error": "Magnets with a gap are untested, and on ten faces of other crystals ionisation energies were on average 0.8 eV too low in r²SCAN and 0.4 eV off in HSE06, and up to 1.7 and 1.1 too low. No slab in those tests had a U."}, "notes": ["The slab was started in the crystal's magnetic order, and no other was tried at the face.", "The band edges are the crystal's own, and leave out the face's states in the gap.", "The moments are sizes, for each element's outermost atoms, however deep those lie. Each is within a sphere whose radius is about 0.4 of its atom's shortest bond, so a change in that bond at the face changes the value by that alone.", "The cut breaks 14.1 Ca–O (2.34 to 2.60 Å), 4.7 Cr–O (1.99 Å) and 4.7 Ta–O (1.98 Å) bonds per nm², for the two new faces together.", "With a U, the d or f electrons at a face may have several states, and no other was sought.", "The slab is bare and stoichiometric. A learned potential (PET-OMat) chose its cut and starting positions, from which r²SCAN+U relaxed it, with its middle held. A reconstruction may have been missed.", "The values leave out spin–orbit coupling.", "The remaining notes are on the crystal's structure and ground state.", "In our tests on oxides, the gap in r²SCAN with a U missed measured ones by 0.5 eV on average, and was about as often too wide as too narrow.", "r²SCAN+U can choose the wrong magnetic order, or give one to a crystal that really has none."], "caution": "The crystal's structure or ground state is in some doubt; see the notes after the results.", "values": {"surface_energy_J_per_m2": 1.6, "ionisation_energy_eV": 5.48, "electron_affinity_eV": 2.65, "ionisation_energy_hse06_eV": 6.37, "electron_affinity_hse06_eV": 2.2, "gap_at_face_eV": 1.91, "filled_surface_states_above_valence_top_eV": 0.44, "empty_surface_states_below_conduction_bottom_eV": 0.49, "tensile_surface_stress_averaged_over_directions_N_per_m": 2.0, "outer_atoms_move_out_from_slab_middle_A": {"O": -0.22}, "moment_within_spheres_of_topmost_atoms_μB": {"Cr": 2.23}, "their_moment_within_spheres_in_the_crystal_μB": {"Cr": 2.4}}, "structure": {"cell": {"a": 5.406, "b": 5.517, "c": 9.393, "beta": 124.93}, "sites": [["Ca", "4e", 0.2383, 0.0454, 0.7486], ["Cr", "2a", 0, 0, 0], ["Ta", "2d", 0.5, 0, 0.5], ["O", "4e", 0.1639, 0.2067, 0.4574], ["O", "4e", 0.2495, 0.7088, 0.455], ["O", "4e", 0.3343, 0.0235, 0.2503]], "relaxed_in": "r²SCAN+U (U = 1 eV on Cr)", "starting_structure": "a calculated one from the Materials Project", "slab": {"atoms": 60, "thickness_A": 16.2, "surface_cell": {"a": 5.52, "b": 7.7, "gamma": 90.0}}}, "ground_state": {"method": "r²SCAN+U", "program": "dft", "energy_above_hull_meV_per_atom": 0, "magnetic_order": "antiferromagnetic"}, "notes_on_the_results": {"notes": ["The remaining notes are on the crystal's structure and ground state.", "Learned potentials relaxed some other structures of this formula and put them higher, and DFT didn't calculate them, so one may still be lower."]}, "run_times": {"this_property": ["The learned potential PET-OMat, first guess at the structure, which DFT may not use (20 atoms): 10 s on 4 vCPUs (AMD EPYC).", "The learned potential PET-OMat, screening and relaxations of candidate slabs, 3 runs (at most 96 atoms): from 94 s (1 face) to 6.1 min (14 faces) on 16 vCPUs, summing to 9.3 min.", "r²SCAN+U single point, 13 runs (spin-polarised): from 9 s (20 atoms, 60 k-points) to 1.8 min (60 atoms, 12 k-points, cell with vacuum) on 16 vCPUs, summing to 9.2 min.", "r²SCAN+U relaxation in a fixed cell, 6 runs (9 k-points, spin-polarised, cell with vacuum): from 34 s (40 atoms, 5 steps) to 96 s (60 atoms, 6 steps) on 16 vCPUs (AMD EPYC), summing to 6.5 min.", "r²SCAN+U single point with band energies, 4 runs (spin-polarised): from 9 s (20 atoms, 36 k-points, bands at 1 k-point) to 5.2 min (60 atoms, 16 k-points, bands at 38 k-points, cell with vacuum) on 16 vCPUs, summing to 11 min.", "HSE06 single point with band energies (20 atoms, 36 k-points, bands at 5 k-points, spin-polarised): 52 s on 16 vCPUs (AMD EPYC).", "HSE06 single point, 3 runs (40 atoms, spin-polarised, cell with vacuum): from 1.8 min (9 k-points) to 2.4 min (6 k-points) on 16 vCPUs (AMD EPYC), summing to 6.2 min.", "Together these used 11 vCPU-hours.", "These runs were for 3 cuts of its faces together."]}}